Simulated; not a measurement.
{"material": "amorphous Ga₀.₉Y₀.₁O₁.₅ on 4H-SiC", "family": "amorphous insulators on GaN and silicon carbide", "design": {"channel": "4H-SiC", "host": "Ga", "guest": "Y", "share": 0.1, "nitrogen": 0}, "what": "one cell of amorphous Ga₀.₉Y₀.₁O₁.₅", "formula": "Ga43Y5O72", "method": "Quenched from the melt with the learned potential PET-MAD, which also gave the vibrations, and relaxed with its cell in r²SCAN (our DFT code). The gap with vibrations is from one snapshot, so its difference from the gap at rest is noisy. A gap is at Γ. It passes over one filled level for every 20 anions, and up to as many empty ones that are spread over fewer than ten atoms. The optical permittivity is from r²SCAN in VASP.", "check_against_measurements": {"summary": "Barriers for holes were compared with 18 photoemission values from three groups, mostly of simple oxides on GaN. A change of insulator within one group's values was 0.63 eV off, against 1.03 eV for predicting no change, but among the metal oxides alone it was hardly better than predicting no change. Barriers for electrons failed the same check (1.6 eV off, no better than no change), and oxynitrides, the interface's own dipole and the other properties are unchecked.", "properties": {"barrier for holes": {"bar": "missed, with an error in a change of 0.63 eV, where 0.5 was allowed and predicting no change gives 1.03", "least_change_taken_as_resolved": "0.65 eV"}}, "failed": {"barrier for electrons": "an error in a change of 1.63 eV, against a bar of 0.50 and 1.60 for predicting no change"}}, "caveats": ["The hybrid's gaps of these glasses can miss those of real films by about 2 eV either way. Silica's is 9.9 eV against a measured 8.9 (Afanas'ev and Stesmans, 2000), and MgO's barriers on GaN are 2.3 eV for holes and 0.1 for electrons, against a measured 1.2 and 2.8 (Supardan and colleagues, 2019)."], "caution": "Some of these results are doubtful; see the notes after them.", "quench_ps": 14.4, "partly_crystallised": false, "density_g_cm3": 5.249, "optical_permittivity_zz": 3.555, "gap_ev": {"r2scan": 2.821, "hse06": 3.95, "dielectric_dependent_pbe0": 4.995, "dielectric_dependent_pbe0_with_vibrations": 4.758}, "cations": {"Ga": {"anions_around": 4.442, "median_bond_angstrom": 1.883}, "Y": {"anions_around": 6.6, "median_bond_angstrom": 2.31}}, "largest_force_left_ev_angstrom": 0.024, "structure_from_learned_potential": {"lattice_angstrom": [[11.33, 0.0, 0.0], [0.0, 11.33, 0.0], [0.0, 0.0, 11.33]], "sites_fractional": [["O", 0.9053, 0.5979, 0.4393], ["O", 0.5753, 0.5377, 0.0334], ["O", 0.6859, 0.802, 0.0603], ["O", 0.4554, 0.7719, 0.982], ["Ga", 0.5512, 0.2051, 0.9102], ["O", 0.6926, 0.9876, 0.6636], ["Ga", 0.1588, 0.2241, 0.6704], ["O", 0.7801, 0.8144, 0.8073], ["Ga", 0.0473, 0.0009, 0.649], ["O", 0.6319, 0.9721, 0.3991], ["O", 0.9287, 0.4148, 0.7613], ["O", 0.2302, 0.5255, 0.5764], ["Ga", 0.388, 0.7675, 0.3674], ["O", 0.0043, 0.1601, 0.6306], ["Ga", 0.6083, 0.5832, 0.3822], ["O", 0.5995, 0.9753, 0.8746], ["Ga", 0.923, 0.18, 0.4917], ["Ga", 0.7983, 0.7541, 0.9598], ["Ga", 0.1591, 0.3986, 0.9124], ["Ga", 0.9693, 0.7899, 0.759], ["Ga", 0.2944, 0.0632, 0.8407], ["O", 0.4439, 0.1504, 0.3388], ["Ga", 0.0578, 0.6699, 0.0515], ["Ga", 0.4493, 0.2025, 0.631], ["O", 0.4624, 0.0241, 0.5805], ["Ga", 0.3212, 0.9485, 0.5921], ["Ga", 0.6608, 0.4907, 0.8955], ["O", 0.9726, 0.9534, 0.7913], ["Ga", 0.7482, 0.9345, 0.5145], ["O", 0.309, 0.4695, 0.897], ["O", 0.3126, 0.1676, 0.7002], ["Ga", 0.557, 0.8957, 0.0061], ["O", 0.7265, 0.3417, 0.6699], ["O", 0.5578, 0.1616, 0.7522], ["O", 0.1789, 0.2918, 0.0342], ["O", 0.72, 0.6514, 0.2811], ["Ga", 0.479, 0.3083, 0.2874], ["Ga", 0.1701, 0.9401, 0.0971], ["O", 0.3608, 0.5602, 0.1091], ["O", 0.3365, 0.3858, 0.3483], ["O", 0.3452, 0.9219, 0.3494], ["O", 0.6448, 0.5608, 0.7399], ["Ga", 0.6974, 0.1777, 0.6496], ["Ga", 0.006, 0.0693, 0.9008], ["O", 0.5415, 0.9659, 0.1518], ["O", 0.3929, 0.1561, 0.9402], ["O", 0.8704, 0.2191, 0.1365], ["O", 0.4936, 0.6721, 0.4645], ["O", 0.6388, 0.256, 0.2901], ["O", 0.0897, 0.7253, 0.4711], ["O", 0.4391, 0.3869, 0.6465], ["Ga", 0.9265, 0.5497, 0.8505], ["Ga", 0.4929, 0.6653, 0.0986], ["O", 0.1884, 0.2576, 0.5056], ["O", 0.9236, 0.3361, 0.455], ["O", 0.1752, 0.3682, 0.7513], ["O", 0.3192, 0.7863, 0.5488], ["O", 0.5341, 0.3696, 0.894], ["O", 0.2609, 0.9513, 0.9602], ["Y", 0.7255, 0.3442, 0.1357], ["Ga", 0.5952, 0.4311, 0.6317], ["Ga", 0.4317, 0.4424, 0.0057], ["Y", 0.6812, 0.8482, 0.2555], ["O", 0.5741, 0.2305, 0.5315], ["Ga", 0.4221, 0.018, 0.2439], ["O", 0.6726, 0.5026, 0.5063], ["Ga", 0.116, 0.638, 0.3378], ["O", 0.765, 0.3722, 0.9448], ["O", 0.5024, 0.7351, 0.2451], ["O", 0.0616, 0.0577, 0.0535], ["O", 0.845, 0.007, 0.9586], ["O", 0.7917, 0.5935, 0.9342], ["O", 0.9609, 0.7488, 0.9436], ["O", 0.2798, 0.6482, 0.3267], ["Y", 0.8569, 0.4703, 0.5839], ["O", 0.5283, 0.4791, 0.2835], ["Ga", 0.3137, 0.2073, 0.0736], ["Ga", 0.9959, 0.3633, 0.3102], ["Ga", 0.2188, 0.4081, 0.461], ["Ga", 0.4466, 0.7012, 0.619], ["O", 0.9497, 0.8723, 0.6015], ["O", 0.0062, 0.6585, 0.2115], ["O", 0.8574, 0.8606, 0.3794], ["Ga", 0.8674, 0.5902, 0.282], ["Ga", 0.6103, 0.1356, 0.4016], ["O", 0.0573, 0.5285, 0.9544], ["Ga", 0.7835, 0.0913, 0.0798], ["O", 0.3588, 0.9272, 0.7587], ["Ga", 0.5331, 0.9588, 0.7193], ["O", 0.6498, 0.1772, 0.0371], ["O", 0.7746, 0.1168, 0.5048], ["O", 0.9063, 0.6413, 0.7089], ["Ga", 0.0325, 0.217, 0.0928], ["Ga", 0.1879, 0.6869, 0.5983], ["O", 0.7498, 0.7658, 0.5486], ["Ga", 0.8566, 0.2907, 0.8397], ["O", 0.9848, 0.2346, 0.9252], ["O", 0.1019, 0.9329, 0.2486], ["Y", 0.2865, 0.7742, 0.8818], ["O", 0.5534, 0.7914, 0.6965], ["O", 0.134, 0.7501, 0.7397], ["Y", 0.1831, 0.0941, 0.362], ["O", 0.4244, 0.3177, 0.125], ["Ga", 0.7689, 0.9884, 0.8161], ["O", 0.811, 0.9857, 0.1989], ["O", 0.1826, 0.7679, 0.0547], ["O", 0.8775, 0.4401, 0.2259], ["Ga", 0.9465, 0.9649, 0.2856], ["O", 0.3575, 0.6324, 0.7333], ["Ga", 0.9183, 0.7539, 0.4925], ["Ga", 0.7029, 0.7166, 0.6969], ["O", 0.1387, 0.0958, 0.7951], ["O", 0.9942, 0.077, 0.3935], ["O", 0.283, 0.08, 0.1723], ["Ga", 0.3152, 0.469, 0.7239], ["O", 0.1103, 0.4749, 0.3543], ["O", 0.8009, 0.151, 0.7769], ["O", 0.0865, 0.2457, 0.2482], ["O", 0.1781, 0.0016, 0.5484], ["Ga", 0.366, 0.5223, 0.265]]}, "structure_after_r2scan": {"lattice_angstrom": [[11.571, 0.102, 0.035], [0.102, 11.173, -0.077], [0.035, -0.077, 11.245]], "sites_fractional": [["O", 0.9027, 0.5961, 0.4409], ["O", 0.5738, 0.5421, 0.032], ["O", 0.6846, 0.8067, 0.055], ["O", 0.452, 0.7761, 0.983], ["Ga", 0.5525, 0.2008, 0.9128], ["O", 0.6859, 0.9879, 0.6612], ["Ga", 0.1588, 0.2268, 0.6733], ["O", 0.7799, 0.8183, 0.8044], ["Ga", 0.0479, 0.9917, 0.6389], ["O", 0.636, 0.9745, 0.3961], ["O", 0.9234, 0.4076, 0.7592], ["O", 0.2419, 0.5271, 0.5711], ["Ga", 0.3861, 0.7695, 0.3693], ["O", 0.0082, 0.1542, 0.6373], ["Ga", 0.6053, 0.5845, 0.3803], ["O", 0.5948, 0.978, 0.8753], ["Ga", 0.9243, 0.178, 0.4993], ["Ga", 0.7997, 0.7584, 0.9566], ["Ga", 0.1637, 0.3979, 0.9117], ["Ga", 0.9824, 0.7847, 0.7647], ["Ga", 0.2938, 0.0695, 0.8435], ["O", 0.4471, 0.1537, 0.3379], ["Ga", 0.0561, 0.6695, 0.0487], ["Ga", 0.4489, 0.2049, 0.6296], ["O", 0.4611, 0.0214, 0.5748], ["Ga", 0.3211, 0.9535, 0.5922], ["Ga", 0.6633, 0.4933, 0.8979], ["O", 0.0343, 0.9406, 0.7958], ["Ga", 0.7481, 0.937, 0.5124], ["O", 0.3125, 0.4611, 0.8975], ["O", 0.3117, 0.1649, 0.6897], ["Ga", 0.5531, 0.8977, 0.0071], ["O", 0.7215, 0.342, 0.6705], ["O", 0.5534, 0.1593, 0.7508], ["O", 0.175, 0.2924, 0.036], ["O", 0.7185, 0.6497, 0.2802], ["Ga", 0.4782, 0.3113, 0.2837], ["Ga", 0.1668, 0.938, 0.0952], ["O", 0.3614, 0.5626, 0.1071], ["O", 0.3323, 0.3848, 0.3432], ["O", 0.3423, 0.9258, 0.351], ["O", 0.6486, 0.564, 0.7408], ["Ga", 0.6938, 0.177, 0.647], ["Ga", 0.0148, 0.0702, 0.8967], ["O", 0.5387, 0.9695, 0.1541], ["O", 0.3954, 0.1571, 0.9418], ["O", 0.8702, 0.21, 0.1434], ["O", 0.4918, 0.6746, 0.4647], ["O", 0.6363, 0.2596, 0.2884], ["O", 0.0847, 0.7265, 0.4722], ["O", 0.4416, 0.386, 0.6477], ["Ga", 0.9278, 0.5451, 0.8494], ["Ga", 0.4882, 0.668, 0.099], ["O", 0.1812, 0.2579, 0.5044], ["O", 0.9242, 0.3358, 0.4626], ["O", 0.1749, 0.3785, 0.7468], ["O", 0.3171, 0.7859, 0.5506], ["O", 0.5403, 0.3675, 0.8947], ["O", 0.2616, 0.9549, 0.9632], ["Y", 0.7313, 0.339, 0.1383], ["Ga", 0.5935, 0.4338, 0.6325], ["Ga", 0.4359, 0.442, 0.0036], ["Y", 0.6807, 0.848, 0.2515], ["O", 0.575, 0.2274, 0.5313], ["Ga", 0.4173, 0.0202, 0.2441], ["O", 0.668, 0.5022, 0.5043], ["Ga", 0.1145, 0.6422, 0.3342], ["O", 0.7643, 0.373, 0.9485], ["O", 0.5017, 0.7385, 0.2466], ["O", 0.0571, 0.0543, 0.0548], ["O", 0.8545, 1.0, 0.944], ["O", 0.7941, 0.5951, 0.9324], ["O", 0.9595, 0.7496, 0.9427], ["O", 0.2757, 0.6539, 0.3241], ["Y", 0.8484, 0.4731, 0.587], ["O", 0.5206, 0.4819, 0.2849], ["Ga", 0.3106, 0.2106, 0.0743], ["Ga", 0.9952, 0.3647, 0.3176], ["Ga", 0.218, 0.407, 0.4581], ["Ga", 0.4444, 0.702, 0.6205], ["O", 0.9434, 0.8712, 0.6117], ["O", 0.0036, 0.6594, 0.2101], ["O", 0.8579, 0.8597, 0.3828], ["Ga", 0.8663, 0.5916, 0.2829], ["Ga", 0.6061, 0.1371, 0.3958], ["O", 0.0569, 0.5258, 0.9533], ["Ga", 0.7946, 0.0824, 0.0731], ["O", 0.357, 0.9312, 0.7587], ["Ga", 0.5288, 0.964, 0.7166], ["O", 0.6599, 0.1695, 0.0319], ["O", 0.78, 0.1149, 0.5079], ["O", 0.9166, 0.6387, 0.7094], ["Ga", 0.0296, 0.2166, 0.0948], ["Ga", 0.1881, 0.6856, 0.5918], ["O", 0.749, 0.7659, 0.5497], ["Ga", 0.8523, 0.2871, 0.841], ["O", 0.9736, 0.2321, 0.9321], ["O", 0.1014, 0.928, 0.2484], ["Y", 0.2869, 0.776, 0.8795], ["O", 0.5492, 0.7944, 0.6967], ["O", 0.141, 0.7323, 0.7407], ["Y", 0.1781, 0.0918, 0.3614], ["O", 0.4237, 0.3179, 0.1224], ["Ga", 0.7542, 0.9907, 0.8172], ["O", 0.8191, 0.9717, 0.1902], ["O", 0.1782, 0.7666, 0.0492], ["O", 0.8788, 0.4376, 0.2288], ["Ga", 0.9473, 0.9602, 0.2862], ["O", 0.3684, 0.6295, 0.74], ["Ga", 0.9147, 0.752, 0.4988], ["Ga", 0.6963, 0.7231, 0.6976], ["O", 0.1485, 0.1326, 0.818], ["O", 0.994, 0.0716, 0.3981], ["O", 0.2809, 0.0853, 0.1761], ["Ga", 0.3171, 0.4704, 0.7238], ["O", 0.1087, 0.4773, 0.3553], ["O", 0.7962, 0.1484, 0.7743], ["O", 0.0817, 0.2438, 0.2509], ["O", 0.1784, 0.9981, 0.546], ["Ga", 0.3615, 0.5238, 0.2637]]}, "notes_on_the_results": {"known_limit": "Against 12 measured cases on GaN and SiC, ten of this method's conduction edges were within about 0.8 eV, as often high as low. MgO's was about 3 eV too low, and that of an oxide of Al and Ti 1.5 eV too high. So a change in the barrier for electrons between insulators was no better than predicting none. "}, "run_times": ["r²SCAN and HSE06 on the channel's crystal in our DFT code (8 atoms): 8 s on 16 vCPUs (Intel Xeon).", "melt, quench and vibrations of the glass with PET-MAD, 6 runs (120 atoms): 2,027 to 2,249 s each on 4 vCPUs (AMD EPYC).", "r²SCAN relaxation of the glass in our DFT code, 6 runs (120 atoms): 120 to 262 s each on 16 vCPUs (AMD EPYC).", "levels of the glass in our DFT code, once with HSE06 and twice with dielectric-dependent PBE0, 6 runs (120 atoms): 415 to 576 s each on 16 vCPUs (AMD EPYC, Intel Xeon).", "melt and quench of the insulator on the channel with PET-MAD, 10 runs (290 atoms): 598 to 3,081 s each on 16 vCPUs (AMD EPYC, Intel Xeon).", "r²SCAN relaxation of the stack in our DFT code, 10 runs (386 atoms): 175 to 486 s each on 16 vCPUs (AMD EPYC, Intel Xeon)."]}